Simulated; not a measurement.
{"what": "Modifying a surface, as before an etch: added HF, on β-Si₃N₄(0001) with 6.0 F and 6.0 NH per nm²", "coverage": "4 HF molecules in the cell, which is 2.7 per nm², or 4/3 for each (1×1) cell of the unreconstructed face", "series": "The coverage changes, through 1, 2, 4, 6 and 8 in the cell.", "method": "Plane-wave PAW DFT in our DFT code, with a smooth cutoff centred on 570 eV, a Γ-centred 2×2 mesh, a dipole correction, and Gaussian smearing of 0.02 eV, extrapolated to zero. Slabs and gases were relaxed in r²SCAN+rVV10. RPBE, rev-vdW-DF2 and HSE06 are single points on the r²SCAN+rVV10 structures and lattice, and of those only rev-vdW-DF2 has dispersion. The cell keeps the untreated lattice, so a modified layer can be strained. Energies have no zero-point, thermal or spin–orbit terms, and none is a barrier. Each slab's energy had a search for lower electronic states, spin-polarised ones included (a lighter one in HSE06). Each gas is the lowest of a few shapes, in each functional's own lowest spin, which needn't be the measured ground state.", "starting_surface": "F₉H₂₇N₆₀Si₄₅, over 149.9 Å². The slab was cut from the bulk crystal, with five atomic planes. Its lowest layers are held at the bulk's places, and their cut bonds are capped with H. Its top was annealed with the learned potential PET-MAD-S 1.6, and r²SCAN+rVV10 then chose among several forms. The crystal's own narrow channels run straight through the slab, to its held back. Its lowest empty level lies at its back.", "search": "Basin hopping with short anneals, on the learned potentials PET-MAD-XS and PET-MAD-S (1.6), which have no spin, tried 7,058 structures, with the added atoms on the surface, in its bonds and beneath it. From the lowest, 200 more were tried on another learned potential. In at least one round the lowest there didn't count, as part of its layer had come off or stood too high. The lowest structures at a neighbouring coverage (after a further search) were also tried here, first on a learned potential. The surface's own atoms could move, but none was added or lost. A structure didn't count if a molecule had come off (but for a hydride that hydrogen bonds hold), if two like added atoms had bonded, if one lay among the held atoms, or if it stood over 6 Å above the starting top. DFT calculated 20 of them and relaxed 14, with PET-MAD-S choosing the optimiser's steps. The lowest in this cell needn't be the real surface's form, nor one that it can reach.", "known_errors": "This surface's values haven't been checked against measurements. On elemental metals, r²SCAN+rVV10 overbound 14 measured adatoms by a mean 12% of their bonds (0.41 eV), and RPBE erred by 5%. Against nine measured enthalpies of reactions among main-group gases, the bare electronic energies were off by a mean 2% (0.16 eV) in r²SCAN+rVV10, 8% in RPBE, 5% in rev-vdW-DF2 and 2% in HSE06. Against four of tungsten's fluorides, which also lack spin–orbit coupling, r²SCAN+rVV10 overbound by a mean 7% (0.9 eV). Removal energies haven't been checked against measurements, and aren't etch rates. They can jump by several eV between coverages, with how well the hole heals. Of about 1,600 whose remaining atoms another calculation also reached, a fifth were over 10% lower with the rest in its lowest known form. RPBE's removal energies can be far below the others'. In one test each on Si, TiN and HfO₂, relaxing the slabs in RPBE at its own volume raised them by 1, 5 and 19% (up to 0.65 eV), which closed under a fifth of that difference. A second search, twice as hard and from another seed, ended over 0.05 eV a cell above or below the first in 3 of 78 plain overlayers, and in 33 of 76 rebuilt layers. Those 33 differed by a median 3% of the mean reaction energy (0.04 eV), and four by over 10%. On the same structures and one k-point, VASP differed from our DFT code by a mean 0.7% in both 173 reaction energies (0.01 eV) and 100 removal energies (0.03 eV). Lower structures can still have been missed. A rebuilt layer's shift of levels depends on the structure that its search ended in, which all the methods share. In 76 such layers a second search moved it by a mean 22% (0.24 eV) in r²SCAN+rVV10, and by up to 2 eV, with a change of sign. It moved 78 plain overlayers' shifts by a mean 4%, and seven of those by 0.05 to 0.5 eV.", "lowest_structure_in_r²SCAN+rVV10": "Back bonds broken in the cell: 3 (2 of them to the starting surface's bridging OH, NHₓ or F). Added atoms that lie beneath a neighbour, other than H on N, O or a halogen: 0. Atoms other than H, N, O, S and halogens that lie over 1.2 Å from the starting places that they best match: 1 Si (up to 2.4 Å; 1 lifted by over 1.5 Å, and at most 2.1). Still whole: 0 of the 4 HF. Formed, and still on the surface: 1 NH₄⁺.", "reaction_energies_eV (negative is downhill)": [{"reaction": "HF(g) → HF(surface, split or whole)", "mean_from_the_starting_surface": {"r²SCAN+rVV10": -1.04, "RPBE": -0.62, "rev-vdW-DF2": -0.89, "HSE06": -0.81}, "methods_on_its_sign": "they agree", "mean_from_2_to_4_in_the_cell": {"r²SCAN+rVV10": -1.09, "RPBE": -0.65, "rev-vdW-DF2": -0.96, "HSE06": -0.87}}], "taking_off_an_atom": {"about": "The energy to take one atom of the surface into the gas, alone or with ligands from within 5 Å. PET-MAD-S ranked up to 12 unlike atoms that have enough within that reach, mostly with only their own and the nearest others, and DFT relaxed what the easiest of those left behind. That had no further search, so each value is an upper bound on its reaction's energy in this cell. A lone atom was taken from a modified site. Bonds and moves are net changes, since a like atom can drop into the hole. Only these products were tried.", "from_this_surface": [{"leaves_as": "SiF₄(g)", "its_unpaired_electrons_in_r²SCAN+rVV10": 0, "energy_eV": {"r²SCAN+rVV10": 0.13, "RPBE": -1.07, "rev-vdW-DF2": -0.09, "HSE06": -0.47}, "methods_on_the_sign": "they disagree", "bonds_cut": {"Si–N": 1}, "its_ligands": "It had 4 of its 4 ligands already.", "atoms_tried": 9, "largest_move_of_the_rest_Å": 2.79}, {"leaves_as": "NH₃(g)", "its_unpaired_electrons_in_r²SCAN+rVV10": 0, "energy_eV": {"r²SCAN+rVV10": 1.19, "RPBE": 0.34, "rev-vdW-DF2": 1.06, "HSE06": 0.83}, "methods_on_the_sign": "they agree", "bonds_cut": {"N–H": 1}, "net_bonds_gained_by_the_rest": {"F–H": 1, "Si–F": -1}, "its_ligands": "It had 3 of its 3 ligands already.", "atoms_tried": 12, "largest_move_of_the_rest_Å": 2.47}]}, "the_modified_layer": {"about": "All in r²SCAN+rVV10, as means over each group. For the surface's own atoms, two numbers are the values before and after the modification. Bonds are judged by distance. A back bond joins two of the starting surface's atoms, other than H and terminal groups, and counts as broken once it's 25% longer or another atom has gone into it. ICOHP (more negative for a stronger covalent bond, and not a bond energy) and the bond order ICOBI come from our DFT code's own, still provisional projection, and compare only between bonds of the same elements. Bader's charges are left out where their basins are in doubt. Löwdin's depend on the projection, and show only trends.", "added_atoms": [{"atoms": "4 F, bonded to 1 Si", "height_over_those_Å": 0.85, "Bader_charge_e": -0.87, "Löwdin_charge_e": -0.5, "F–Si": {"length_Å": 1.615, "ICOHP_eV": -8.46, "ICOBI": 0.62}}, {"atoms": "4 H, bonded to 1 N", "height_over_those_Å": 0.29, "Bader_charge_e": 0.49, "Löwdin_charge_e": 0.37, "H–N": {"length_Å": 1.028, "range_Å": [1.01, 1.06], "ICOHP_eV": -8.78, "ICOBI": 0.8}}], "lowest_and_highest_added_atom_over_the_starting_top_Å": [-1.92, 2.12], "mean_distance_to_the_nearest_like_added_atom_Å": {"H": 2.01, "F": 2.54}, "the_surface's_atoms": [{"atoms": "1 N, bonded to 1 H of the added atoms", "rise_Å": -0.07, "Bader_charge_e": [-2.42, -2.07], "change_of_Löwdin_charge_e": 0.09, "back_bonds_an_atom": {"before": 3.0, "kept": 2.0, "broken": 1.0}, "kept_back_bonds": {"to": "Si", "length_Å": [1.728, 1.689], "ICOHP_eV": [-8.19, -8.79], "ICOBI": [0.779, 0.838]}}, {"atoms": "1 lifted N, bonded to 3 H of the added atoms", "rise_Å": 2.42, "Bader_charge_e": [-2.01, -1.13], "change_of_Löwdin_charge_e": 0.43, "back_bonds_an_atom": {"before": 2.0, "kept": 0.0, "broken": 2.0}}, {"atoms": "1 Si, bonded to 1 F of the added atoms", "rise_Å": -0.05, "Bader_charge_e": [3.22, 3.26], "change_of_Löwdin_charge_e": 0.13, "back_bonds_an_atom": {"before": 4.0, "kept": 3.0, "broken": 1.0}, "kept_back_bonds": {"to": "N", "length_Å": [1.737, 1.719], "ICOHP_eV": [-8.06, -8.34], "ICOBI": [0.778, 0.797]}}, {"atoms": "1 lifted Si, bonded to 3 F of the added atoms", "rise_Å": 2.11, "Bader_charge_e": [3.27, 3.36], "change_of_Löwdin_charge_e": 0.23, "back_bonds_an_atom": {"before": 3.0, "kept": 1.0, "broken": 2.0}, "kept_back_bonds": {"to": "N", "length_Å": [1.714, 1.783], "ICOHP_eV": [-8.2, -7.18], "ICOBI": [0.783, 0.684]}}], "broken_back_bonds_in_the_cell": 3, "held_by_hydrogen_bonds_alone": {"NH₄⁺": 1}}, "levels_eV": {"about": "The edges are the highest filled and lowest empty levels on the mesh, from the vacuum over the top face. The whole slab's are often states of its untreated back, so the upper half's take only levels with a third or more of their weight above about the starting slab's middle, and can jump by 1 eV or more as a level crosses that share. They are a thin slab's, which may be surface states, and aren't the bulk's ionisation energy or electron affinity.", "edges": {"r²SCAN+rVV10": {"before": {"whole_slab": [-6.26, -1.6], "upper_half": [-6.26, -0.93]}, "after": {"whole_slab": [-6.23, -1.57], "upper_half": [-6.23, -1.09]}}, "HSE06": {"before": {"whole_slab": [-6.92, -1.87], "upper_half": [-6.92, -0.9]}, "after": {"whole_slab": [-6.89, -1.84], "upper_half": [-6.89, -1.16]}}}, "rise_of_the_vacuum_level_over_the_held_atoms'_potential": {"r²SCAN+rVV10": -0.03, "RPBE": -0.03, "rev-vdW-DF2": -0.03, "HSE06": -0.03}}, "other_structures": {"others_that_r²SCAN+rVV10_relaxed_to_within_0.01_to_0.2_eV_a_cell": 2, "some_with_other_sites_or_bonds (which needn't be the next lowest)": [{"r²SCAN+rVV10_energy_above_this_one_eV_a_cell": 2.25, "added_atoms": "4 F bonded to 1 H; 4 H bonded to 1 F. Broken bonds of the surface's own: 0."}]}, "structure": {"about": "Relaxed in r²SCAN+rVV10, in Cartesian Å, and without its 60 deepest atoms.", "cell": [[13.158, 0.0, 0.0], [-6.579, 11.395, 0.0], [0.0, 0.0, 28.0]], "added": ["H 6.74 3.44 12.37", "F 2.97 11.07 11.87", "F 0.64 10.78 11.77", "F 8.62 1.82 11.76", "H 5.84 4.10 11.11", "H 6.68 2.62 10.91", "F 8.75 2.84 8.82", "H 7.21 1.17 8.34"], "others": ["N 6.67 3.57 11.37", "Si 8.30 0.38 11.09", "H 7.51 4.06 11.04", "F 6.88 1.19 10.39", "F 4.34 4.83 10.28", "F -2.24 8.66 10.26", "F 0.20 5.15 10.25", "F 2.04 1.40 10.25", "F 6.77 8.88 10.25", "F 8.64 5.18 10.23", "F 1.97 8.82 10.21", "F 10.98 1.18 10.20", "H -0.63 2.52 9.82", "H 2.45 6.89 9.81", "H -1.93 5.77 9.81", "H -4.01 10.60 9.81", "H 4.57 9.56 9.79", "H -0.56 10.33 9.78", "H 4.44 1.88 9.76", "H 6.03 6.64 9.74", "N 2.25 11.31 9.46", "N 2.18 3.79 9.14", "N -4.38 7.60 9.13", "Si 10.46 0.22 9.04", "Si 1.54 9.80 9.02", "Si -2.68 7.83 8.98", "Si 7.73 8.95 8.98", "Si 1.53 2.21 8.98", "Si 1.15 5.14 8.98", "N 4.61 2.49 8.97", "Si 3.86 4.01 8.97", "N 6.44 6.14 8.96", "Si 8.14 6.03 8.95", "N -4.48 10.35 8.95", "N 4.67 10.12 8.95", "N -1.98 6.29 8.94", "N -0.15 2.36 8.94", "N -0.14 9.96 8.94", "N 2.14 6.51 8.93", "N -2.21 11.39 7.68", "N 4.40 7.60 7.68", "N -2.19 3.80 7.66", "Si -1.18 2.38 7.58", "Si 2.67 7.41 7.58", "Si -1.16 10.01 7.57", "Si 5.09 9.20 7.57", "Si -3.92 11.19 7.57", "Si 5.42 6.20 7.57", "Si -1.50 5.39 7.57", "Si 5.06 1.59 7.57", "N 10.89 1.03 7.56", "N 2.01 9.02 7.55", "N 4.39 4.81 7.54", "N 1.99 1.40 7.54", "N -2.21 8.63 7.53", "N 0.21 5.17 7.53", "N 6.80 8.96 7.53", "N 8.55 5.18 7.53", "Si 9.27 3.61 7.52", "N 6.74 1.41 7.47", "N 2.19 11.39 6.13", "N -0.23 2.37 6.11", "N 2.18 6.60 6.11", "N 2.19 3.80 6.11", "N 8.77 7.59 6.11", "N -1.96 6.21 6.11", "N 6.36 6.18 6.10", "N 4.63 10.02 6.10", "Si 7.74 1.39 6.10", "Si 10.48 0.20 6.10", "N -4.40 10.39 6.10", "Si 1.50 9.81 6.10", "N -0.22 9.97 6.10", "N 4.59 2.41 6.10", "N 8.77 2.79 6.09", "Si -2.67 7.80 6.09", "Si 1.51 2.21 6.09", "Si 1.16 5.19 6.09", "Si 7.74 8.98 6.09", "Si 3.91 3.99 6.09", "Si 8.08 6.01 6.08"]}, "beyond_DFT": {"method": "The RPA is exact exchange and the random-phase approximation's correlation on PBEsol's orbitals, in our DFT code, as single points without spin on the r²SCAN+rVV10 structures, and rSE adds renormalised single excitations. The slabs have one shifted k-point, or 2×2 where that needed a large correction, and 10 Å or more of vacuum, and the response a cutoff of 200 eV, with our DFT code's own corrections for the mesh and that cutoff. A 2×2 mesh moved three such energies by at most 2%, and six with large corrections by 1 to 22% (about 0.02 eV at most). 400 eV moved three on Si(100) by about 1%. These values haven't been checked against measurements.", "k_mesh": "1×1", "reaction": "HF(g) → HF(surface, split or whole)", "mean_from_the_starting_surface_eV": {"RPA": -0.85, "RPA+rSE": -1.02}}, "run_times": ["r²SCAN+rVV10 relaxation of the starting surface in our DFT code, with other functionals' single points (141 atoms): 465 s on 16 vCPUs (AMD EPYC).", "r²SCAN+rVV10 relaxations of a gas in our DFT code, with other functionals' single points, 3 runs (2 to 5 atoms): 56 to 1,851 s each on 8 vCPUs (AMD EPYC).", "relaxations with the treatment undone, on the learned potential PET-MAD-S (1.6): 36 s on 16 vCPUs (AMD EPYC 9755).", "HSE06 single points in our DFT code, from r²SCAN+rVV10's states (141 atoms): 1,055 s on 32 vCPUs (AMD EPYC 9755).", "basin hopping on the learned potentials PET-MAD-XS and PET-MAD-S (1.6), 5 runs (149 atoms): 2,194 to 3,076 s each on 16 vCPUs (AMD EPYC, Intel Xeon).", "random changes to structures, with no calculation: 8 s on 4 vCPUs (Intel Xeon).", "relaxations with a learned potential, and not DFT, 4 runs (149 atoms): 3 to 44 s each on one shared H100.", "r²SCAN+rVV10 relaxations of a coverage's candidates in our DFT code, with other functionals' single points (149 atoms): 3,504 s on 16 vCPUs (Intel Xeon 6975P-C).", "r²SCAN+rVV10 relaxations of the surfaces that products leave behind, in our DFT code, with other functionals' single points, 2 runs (145 atoms): 1,389 to 5,317 s each on 16 vCPUs (AMD EPYC 9755, Intel Xeon).", "HSE06 single points in our DFT code, from r²SCAN+rVV10's states (149 atoms): 82 s on one H100.", "the RPA on PBEsol's orbitals, in our DFT code, 2 runs (141 to 149 atoms): 71 to 81 s each on one H100.", "the RPA on PBEsol's orbitals, in our DFT code (2 atoms): 10 s on one H200."]}